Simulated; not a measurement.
{"formula": "LaY2Bi2", "space_group": "P4/mbm", "property": "magnetic moments under pressure", "method": {"name": "r²SCAN+rVV10, from cells of slightly less and more volume with the shape and atoms relaxed, at 0 K", "program": "dft", "known_error": "In our tests of r²SCAN on three strongly magnetic metals, the net moment's fall with pressure was within 12% of the measured one in two of them, but three times too small in YFe₂, and in 29 crystals whose d ln m/d ln V was 1 or more, another meta-GGA found no magnetic order in half, and typically differed by a factor of two in the rest."}, "notes": ["The values leave out spin–orbit coupling.", "The remaining notes are on the crystal's structure and ground state.", "r²SCAN+rVV10 can give a metal moments that are too large, or that the real one lacks, and can choose the wrong order."], "caution": "The crystal's structure or ground state is in some doubt; see the notes after the results.", "structure": {"cell": {"a": 8.634, "c": 4.144}, "sites": [["La", "2a", 0, 0, 0], ["Y", "4h", 0.1501, 0.6501, 0.5], ["Bi", "4g", 0.3518, 0.8518, 0]], "relaxed_in": "r²SCAN+rVV10", "starting_structure": "a calculated one from the Alexandria database"}, "values": {"log_moment_slope_with_log_volume": 0.87, "hydrostatic_bulk_modulus_GPa": 57.8}, "ground_state": {"method": "r²SCAN+rVV10", "program": "dft", "energy_above_hull_meV_per_atom": 79, "magnetic_order": "antiferromagnetic", "kind_of_order_is_decided_in_this_method": false}, "notes_on_the_results": {"notes": ["With 2% less and more volume (steps of 0.02 in ln V), and the shape and atoms relaxed, in the same magnetic order, the pressure changes by +1.20 and −1.11 GPa, which is a bulk modulus of 57.8 GPa. Each 1% of volume changes a by 0.30% and c by 0.40%.", "The integral of the spin density's size, which is 0.33 μB per atom, changes by −1.79% when squeezed and by +1.67% when stretched, so d ln m/d ln V is 0.87.", "The remaining notes are on the crystal's structure and ground state.", "The magnetic order is undecided, since the lowest states are too close to rank with confidence."]}, "run_times": {"this_property": ["r²SCAN+rVV10 relaxation in a fixed cell, 5 runs (20 atoms, 150 k-points, spin-polarised): from 48 s to 70 s (both of those: 1 step) on 16 vCPUs (Intel Xeon), summing to 5.1 min."]}}